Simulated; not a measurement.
{"formula": "LiTaO3", "space_group": "R3c", "property": "a dopant's or impurity's charge states, levels and formation energy", "of": {"defect": "Pt on Ta's site"}, "series": ["Guests on Ta's site in LiTaO3 (R3c)", "Pt on Ta's site in different crystals"], "results": {"r²SCAN": {"method": {"name": "r²SCAN supercell at one k-point, searched from several starting structures in PBEsol, corrected for its size, and set against HSE06's band edges, with the energies of the states that are stable or nearly so from a larger supercell of 190 atoms", "program": "VASP 6.6.1 for the supercells and the alignment of the band edges, and our DFT code for the host's permittivities, gap in HSE06 and competing phases, with our own scripts for the search, the relaxations and the size correction", "known_error": "As it's run here, against 33 measured levels of 4d and 5d metals on a site (21 in Si or Ge), this method was 0.18 eV off on average, or 14% of the gap (35% at worst), and mostly too high, where guessing mid-gap is 26% off. Any that it didn't find in the gap (5) count as at its edge. That passed our mark. The tests of the method as it's run here weren't blind: the calculation, and our rules for which values count, were refined after results on those cases had been seen, though nothing was fitted to them. Formation energies were checked only for 8 interstitial 3d metals in Si, and were 0.43 eV (16%) from measured ones on average, and mostly too low.", "formation_energies": "They are VASP's, all lowered by 0.03 eV, which is our DFT code's difference from it on single points at a charge of −1, each with its own elements. That is because VASP's PAW files here are lighter."}, "values": {"host_band_gap_in_HSE06_eV": 5.44, "stable_charges": [3, 2, 1, 0, -1, -2, -3], "further_charges_may_be_stable": true, "transition_levels": [{"charges": "+3/+2", "above_valence_band_eV": 0.65, "below_conduction_band_eV": 4.79}, {"charges": "+2/+1", "above_valence_band_eV": 1.29, "below_conduction_band_eV": 4.15}, {"charges": "+1/0", "above_valence_band_eV": 1.52, "below_conduction_band_eV": 3.92}, {"charges": "0/-1", "above_valence_band_eV": 1.81, "below_conduction_band_eV": 3.63}, {"charges": "-1/-2", "above_valence_band_eV": 4.2, "below_conduction_band_eV": 1.24}, {"charges": "-2/-3", "above_valence_band_eV": 4.52, "below_conduction_band_eV": 0.92}], "formation_energy_with_fermi_level_at_valence_band_top_eV": {"+3": -1.5, "+2": -0.85, "+1": 0.43, "0": 1.95, "-1": 3.76, "-2": 7.96, "-3": 12.48}, "formation_energy_with_fermi_level_in_mid_gap_eV": 1.04, "growth_for_these_energies": {"favours_the_defect": "most", "chemical_potentials_from_elements_at_0_K_eV": {"Pt": -0.04, "Ta": -8.51}, "in_equilibrium_with": ["O₂ gas at 1000 K and 1 bar", "solid LiPt₃O₄ (structure by analogy)", "solid Li₃TaO₄ from the Materials Project"]}, "unpaired_electrons": {"+3": 2, "+2": 3, "+1": 2, "0": 1, "-1": 0, "-2": 1, "-3": 0}, "capture_of_a_carrier": {"charge_before": 0, "captures": "electron", "zero_phonon_line_eV": 3.63, "relaxation_energy_eV": 0.72, "mean_phonon_energy_meV": 82, "huang_rhys_factor": 8.8, "classical_barrier_to_nonradiative_capture_eV": 2.92, "emission_peak_if_radiative_eV": 2.91, "emission_width_at_300_K_eV": 0.6}}, "bader_charges": {"method": "Bader's partition of r²SCAN's density in our DFT code, on VASP's structures and spins, in units of e. They are usually much smaller than formal charges.", "by_the_cell's_charge": {"+3": {"guest": 2.17, "atom_that_it_replaces": 3.05, "nearest_neighbours": [{"element": "O", "count": 6, "mean_charge": -0.94, "in_the_perfect_crystal": -1.32}]}, "+2": {"guest": 2.13, "atom_that_it_replaces": 3.05, "nearest_neighbours": [{"element": "O", "count": 6, "mean_charge": -1.01, "in_the_perfect_crystal": -1.32}]}, "+1": {"guest": 2.03, "atom_that_it_replaces": 3.05, "nearest_neighbours": [{"element": "O", "count": 6, "mean_charge": -1.08, "in_the_perfect_crystal": -1.32}]}, "0": {"guest": 1.9, "atom_that_it_replaces": 3.05, "nearest_neighbours": [{"element": "O", "count": 6, "mean_charge": -1.14, "in_the_perfect_crystal": -1.32}]}, "−1": {"guest": 1.72, "atom_that_it_replaces": 3.05, "nearest_neighbours": [{"element": "O", "count": 6, "mean_charge": -1.19, "in_the_perfect_crystal": -1.32}]}, "−2": {"guest": 1.43, "atom_that_it_replaces": 3.05, "nearest_neighbours": [{"element": "O", "count": 6, "mean_charge": -1.21, "in_the_perfect_crystal": -1.32}]}, "−3": {"guest": 1.06, "atom_that_it_replaces": 3.05, "nearest_neighbours": [{"element": "O", "count": 6, "mean_charge": -1.23, "in_the_perfect_crystal": -1.32}]}}}, "second_code": {"method": "Our DFT code repeated the stable states in r²SCAN as single points on VASP's structures and spins, with its own PAW files and its own energies of the elements. It then searched each for a lower electronic state, with the spin free and the atoms held. The structures, the band edges, any change in a larger supercell and any hydrogen-like estimate are taken from the first calculation, so those aren't checked.", "levels_above_valence_band": {"(+3/+2)": {"VASP_eV": 0.65, "dft_eV": 0.66, "difference_as_percent_of_the_gap": 0.3}, "(+2/+1)": {"VASP_eV": 1.29, "dft_eV": 1.31, "difference_as_percent_of_the_gap": 0.5}, "(+1/0)": {"VASP_eV": 1.52, "dft_eV": 1.55, "difference_as_percent_of_the_gap": 0.5}, "(0/−1)": {"VASP_eV": 1.81, "dft_eV": 1.83, "difference_as_percent_of_the_gap": 0.4}, "(−1/−2)": {"VASP_eV": 4.2, "dft_eV": 4.22, "difference_as_percent_of_the_gap": 0.4}, "(−2/−3)": {"VASP_eV": 4.52, "dft_eV": 4.51, "difference_as_percent_of_the_gap": -0.1}}, "formation_energy_from_the_elements_in_mid_gap": {"VASP_eV": 9.53, "dft_eV": 9.5, "difference_as_percent": -0.3}, "search_by_charge": {"+3": "It found no state more than 0.05 eV lower.", "+2": "It found no state more than 0.05 eV lower.", "+1": "It found no state more than 0.05 eV lower.", "0": "It found no state more than 0.05 eV lower.", "−1": "It found no state more than 0.05 eV lower.", "−2": "It found no state more than 0.05 eV lower.", "−3": "It found no state more than 0.05 eV lower."}}, "g0w0": {"method": "Our DFT code ran G₀W₀ from r²SCAN, without spin–orbit coupling, on the host's own cell, with a k-mesh of 3×3×3, and on the defect's closed shells, with the supercell's 80 sites and one k-point. A closed shell's quasiparticle gives the level with the atoms held, and our own code corrects that for the cell's size, taking its charge as a point. VASP's energy of the relaxation that follows is added where an electron leaves, and subtracted where one arrives. A level that takes several electrons at once is the mean of its steps. These levels weren't converged in the cell's size or checked against measurements, and a d or f level can depend strongly on the functional from which G₀W₀ starts.", "host's_gap_eV": 5.8, "levels": {"(0/−1)": {"r²SCAN's_level_as_percent_of_HSE06's_gap": 33, "G₀W₀'s_level_above_its_valence_band_eV": 1.65, "as_percent_of_its_gap": 29, "steps": [{"from_charge": -1, "to_charge": 0, "G₀W₀'s_level_with_the_atoms_held_eV": 1.0, "r²SCAN's_relaxation_energy_eV": 0.65}]}, "(−1/−2)": {"r²SCAN's_level_as_percent_of_HSE06's_gap": 77, "G₀W₀'s_level_above_its_valence_band_eV": 4.42, "as_percent_of_its_gap": 76, "steps": [{"from_charge": -1, "to_charge": -2, "G₀W₀'s_level_with_the_atoms_held_eV": 5.32, "r²SCAN's_relaxation_energy_eV": 0.91, "change_in_a_larger_supercell_eV": 0.01}]}, "(−2/−3)": {"r²SCAN's_level_as_percent_of_HSE06's_gap": 83, "G₀W₀'s_level_above_its_valence_band_eV": 4.77, "as_percent_of_its_gap": 82, "steps": [{"from_charge": -3, "to_charge": -2, "G₀W₀'s_level_with_the_atoms_held_eV": 3.86, "r²SCAN's_relaxation_energy_eV": 1.02, "change_in_a_larger_supercell_eV": -0.11}]}}}}, "HSE06": {"method": {"name": "HSE06 supercell at one k-point, with the atoms relaxed from where r²SCAN left them after a search in PBEsol, and corrected for its size, with r²SCAN's changes of energy in a larger supercell of 190 atoms", "program": "Our DFT code, after the semilocal runs in VASP 6.6.1, with our own scripts for the search, the relaxations and the size correction", "known_error": "As it's run here, against 33 measured levels of 4d and 5d metals on a site (21 in Si or Ge), this method was 0.12 eV off on average, or 10% of the gap (32% at worst), and mostly too high, where guessing mid-gap is 26% off. Any that it didn't find in the gap (6) count as at its edge. That passed our mark. The tests of the method as it's run here weren't blind: the calculation, and our rules for which values count, were refined after results on those cases had been seen, though nothing was fitted to them."}, "values": {"host_band_gap_eV": 5.43, "stable_charges": [3, 2, 1, 0, -1, -2, -3], "further_charges_may_be_stable": true, "transition_levels": [{"charges": "+3/+2", "above_valence_band_eV": 0.57, "below_conduction_band_eV": 4.86}, {"charges": "+2/+1", "above_valence_band_eV": 1.16, "below_conduction_band_eV": 4.27}, {"charges": "+1/0", "above_valence_band_eV": 1.34, "below_conduction_band_eV": 4.09}, {"charges": "0/-1", "above_valence_band_eV": 1.52, "below_conduction_band_eV": 3.91}, {"charges": "-1/-2", "above_valence_band_eV": 4.22, "below_conduction_band_eV": 1.21}, {"charges": "-2/-3", "above_valence_band_eV": 4.42, "below_conduction_band_eV": 1.01}], "capture_of_a_carrier": {"charge_before": 0, "captures": "electron", "zero_phonon_line_eV": 3.91, "relaxation_energy_eV": 0.88, "mean_phonon_energy_meV": 88, "huang_rhys_factor": 10.1, "classical_barrier_to_nonradiative_capture_eV": 2.59, "emission_peak_if_radiative_eV": 3.03, "emission_width_at_300_K_eV": 0.68}}, "second_code": {"method": "For a random sample, VASP repeated this study in HSE06 with its own PAW files, from the same structures of r²SCAN's, which it relaxed. It shares the host's gap, the step from the supercell's k-point to the valence-band top, the permittivity and r²SCAN's changes in a larger supercell. It tried only the spins that r²SCAN had, and made no search for a lower state.", "levels_above_valence_band": {"(+3/+2)": {"dft_eV": 0.57, "VASP_eV": 0.57, "difference_as_percent_of_the_gap": -0.1}, "(+2/+1)": {"dft_eV": 1.16, "VASP_eV": 1.12, "difference_as_percent_of_the_gap": -0.7}, "(+1/0)": {"dft_eV": 1.33, "VASP_eV": 1.27, "difference_as_percent_of_the_gap": -1.2}, "(0/−1)": {"dft_eV": 1.52, "VASP_eV": 1.52, "difference_as_percent_of_the_gap": 0.0}, "(−1/−2)": {"dft_eV": 4.22, "VASP_eV": 4.18, "difference_as_percent_of_the_gap": -0.8}, "(−2/−3)": {"dft_eV": 4.42, "VASP_eV": 4.45, "difference_as_percent_of_the_gap": 0.5}}, "formation_energy_from_the_elements_in_mid_gap": {"dft_eV": 9.4, "VASP_eV": 9.35, "difference_as_percent": -0.5}}}, "DD-RSH-CAM": {"method": {"name": "DD-RSH-CAM supercell at one k-point, with the atoms relaxed from where r²SCAN left them after a search in PBEsol, and corrected for its size, with r²SCAN's changes of energy in a larger supercell of 190 atoms", "program": "Our DFT code, after the semilocal runs in VASP 6.6.1, with our own scripts for the search, the relaxations and the size correction", "known_error": "As it's run here, against 31 measured levels of 4d and 5d metals on a site (21 in Si or Ge), this method was 0.17 eV off on average, or 13% of the gap (32% at worst), and mostly too high, where guessing mid-gap is 25% off. Any that it didn't find in the gap (6) count as at its edge. That passed our mark. It gave no value for 2 more. The tests of the method as it's run here weren't blind: the calculation, and our rules for which values count, were refined after results on those cases had been seen, though nothing was fitted to them."}, "values": {"host_band_gap_eV": 6.54, "stable_charges": [3, 2, 1, 0, -1, -2, -3], "further_charges_may_be_stable": true, "transition_levels": [{"charges": "+3/+2", "above_valence_band_eV": 1.6, "below_conduction_band_eV": 4.94}, {"charges": "+2/+1", "above_valence_band_eV": 2.19, "below_conduction_band_eV": 4.35}, {"charges": "+1/0", "above_valence_band_eV": 2.25, "below_conduction_band_eV": 4.29}, {"charges": "0/-1", "above_valence_band_eV": 2.37, "below_conduction_band_eV": 4.17}, {"charges": "-1/-2", "above_valence_band_eV": 4.78, "below_conduction_band_eV": 1.76}, {"charges": "-2/-3", "above_valence_band_eV": 5.09, "below_conduction_band_eV": 1.45}], "capture_of_a_carrier": {"charge_before": 0, "captures": "electron", "zero_phonon_line_eV": 4.17, "relaxation_energy_eV": 1.43, "mean_phonon_energy_meV": 58, "huang_rhys_factor": 24.7, "classical_barrier_to_nonradiative_capture_eV": 1.32, "emission_peak_if_radiative_eV": 2.75, "emission_width_at_300_K_eV": 0.75}}, "second_code": {"method": "For a random sample, VASP repeated this study in DD-RSH-CAM with its own PAW files, from the same structures of r²SCAN's, which it relaxed. It shares the host's gap, the step from the supercell's k-point to the valence-band top, the permittivity and r²SCAN's changes in a larger supercell. It tried only the spins that r²SCAN had, and made no search for a lower state.", "levels_above_valence_band": {"(+3/+2)": {"dft_eV": 1.6, "VASP_eV": 1.61, "difference_as_percent_of_the_gap": 0.1}, "(+2/+1)": {"dft_eV": 2.19, "VASP_eV": 2.21, "difference_as_percent_of_the_gap": 0.3}, "(+1/0)": {"dft_eV": 2.25, "VASP_eV": 2.25, "difference_as_percent_of_the_gap": 0.0}, "(0/−1)": {"dft_eV": 2.37, "VASP_eV": 2.36, "difference_as_percent_of_the_gap": -0.1}, "(−1/−2)": {"dft_eV": 4.78, "VASP_eV": 4.64, "difference_as_percent_of_the_gap": -2.1}, "(−2/−3)": {"dft_eV": 5.09, "VASP_eV": 4.98, "difference_as_percent_of_the_gap": -1.6}}}}}, "agreement": "The functionals r²SCAN, HSE06 and DD-RSH-CAM agree that this defect can turn positive (a donor level) or negative (an acceptor level), and that it is stable at a charge of +3, +2, +1, 0, −1, −2 and −3. A level counts here however deep it is, and needn't dope the crystal. Further charges may be stable in each. Of the levels that can be compared, (+3/+2) differs most: r²SCAN, HSE06 and DD-RSH-CAM put it 12%, 10% and 24% of the way up their gaps, and differ by 14% of the gap. These results aren't independent: the hybrids start from r²SCAN's structures and spins, or from each other's, and try no other charge, and r²SCAN takes HSE06's band edges.", "formation_energy_from_the_elements_in_mid_gap": {"about": "The guest comes from its element at 0 K, and any atom that it replaces returns to its own, so no compound limits their chemical potentials. The Fermi level is in the middle of HSE06's gap, and each method has its own lowest charge there. The elements have r²SCAN's structures and magnetic orders in each method, but for weak moments and moves worth under 0.05 eV, and any change that r²SCAN found in a larger supercell is added in each. Unless it's noted otherwise, the r²SCAN and rev-vdW-DF2 values are VASP's, shifted by our DFT code's difference from it on single points in r²SCAN. The HSE06 value comes from the same code and supercells as its levels, with no dispersion forces. The rev-vdW-DF2 value comes from single points in VASP on r²SCAN's structures and spins, at each charge within 0.5 eV of the lowest in r²SCAN. HSE06's and rev-vdW-DF2's formation energies haven't been checked against measurements. HSE06's value rests on elemental Pt and Ta, and a hybrid is poorly suited to a metal with partly filled d bands.", "r²SCAN": {"program": "VASP, shifted towards our DFT code", "charge": -1, "energy_eV": 9.5}, "HSE06": {"program": "our DFT code", "charge": -1, "energy_eV": 9.4, "by_charge_with_fermi_level_at_valence_band_top_eV": {"+3": 7.53, "+2": 8.11, "+1": 9.26, "0": 10.6, "−1": 12.11, "−2": 16.34, "−3": 20.76}}, "rev-vdW-DF2": {"program": "VASP, shifted towards our DFT code", "charge": -1, "energy_eV": 9.09}, "agreement": {"on_the_sign": "they agree", "spread_eV": 0.41, "spread_as_percent_of_the_mean_size": 4}}, "explaining_quantities": {"about": "These are for the first supercell, and the charges that came out stable, except those whose energy is only an estimate. Each functional relaxes from the last one's structure, and stops once it's predicted to gain under 8 meV more (16 in r²SCAN, after its first step), so distances may be a few hundredths of an Å off its own minimum, or still the last one's. One k-point can split bonds that should be equal, by as much as 6% for a soft centre in a narrow gap, and so a splitting of that size doesn't show a real distortion. A guest's move off its site may be false too. Orbitals are Kohn–Sham ones at the supercell's one k-point, which misses the band edges, and count from that functional's own valence-band top with no correction for the cell's charge, so they aren't transition levels. The nearest atoms needn't all be bonded.", "host_band_edges_on_r²SCAN's_structure_with_the_mean_potentials_aligned": {"r²SCAN": {"valence_band_top_eV": 0.0, "conduction_band_bottom_eV": 4.33}, "HSE06": {"valence_band_top_eV": -0.72, "conduction_band_bottom_eV": 4.71}}, "host_static_permittivity_in_r²SCAN_principal_values": [34.2, 39.5, 39.5], "r²SCAN": {"moments_and_shares": "within VASP's atomic spheres", "nearest_atoms_of_the_replaced_atom_Å": {"O": [1.92, 1.92, 1.92, 2.06, 2.07, 2.07]}, "by_charge": {"+3": {"nearest_atoms_Å": {"O": [1.89, 1.9, 1.94, 1.94, 1.94, 1.95]}, "guest_off_its_site_Å": 0.12, "largest_move_of_a_host_atom_Å": 0.21, "the_cell's_moment_μB": 2, "moment_on_the_guest_μB": 0.57, "highest_filled_orbital": {"eV": 0.01, "percent_on_the_guest": 4}, "lowest_empty_orbital": {"eV": 0.35, "percent_on_the_guest": 28}}, "+2": {"nearest_atoms_Å": {"O": [1.91, 1.91, 1.91, 1.96, 1.97, 1.97]}, "guest_off_its_site_Å": 0.1, "largest_move_of_a_host_atom_Å": 0.11, "the_cell's_moment_μB": 3, "moment_on_the_guest_μB": 0.81, "highest_filled_orbital": {"eV": 0.02, "percent_on_the_guest": 14}, "lowest_empty_orbital": {"eV": 0.73, "percent_on_the_guest": 33}}, "+1": {"nearest_atoms_Å": {"O": [1.92, 1.94, 1.95, 1.98, 1.98, 1.98]}, "guest_off_its_site_Å": 0.09, "largest_move_of_a_host_atom_Å": 0.07, "the_cell's_moment_μB": 2, "moment_on_the_guest_μB": 0.63, "highest_filled_orbital": {"eV": 0.67, "percent_on_the_guest": 35}, "lowest_empty_orbital": {"eV": 0.94, "percent_on_the_guest": 36}}, "0": {"nearest_atoms_Å": {"O": [1.96, 1.97, 1.98, 1.99, 2.0, 2.01]}, "guest_off_its_site_Å": 0.1, "largest_move_of_a_host_atom_Å": 0.06, "the_cell's_moment_μB": 1, "moment_on_the_guest_μB": 0.37, "highest_filled_orbital": {"eV": 0.82, "percent_on_the_guest": 39}, "lowest_empty_orbital": {"eV": 1.13, "percent_on_the_guest": 42}}, "-1": {"nearest_atoms_Å": {"O": [2.01, 2.01, 2.01, 2.01, 2.02, 2.02]}, "guest_off_its_site_Å": 0.11, "largest_move_of_a_host_atom_Å": 0.07, "the_cell's_moment_μB": 0, "highest_filled_orbital": {"eV": 0.98, "percent_on_the_guest": 45}, "lowest_empty_orbital": {"eV": 3.75, "percent_on_the_guest": 42}}, "-2": {"nearest_atoms_Å": {"O": [2.03, 2.03, 2.04, 2.04, 2.18, 2.21]}, "guest_off_its_site_Å": 0.09, "largest_move_of_a_host_atom_Å": 0.22, "the_cell's_moment_μB": 1, "moment_on_the_guest_μB": 0.59, "highest_filled_orbital": {"eV": 2.81, "percent_on_the_guest": 52}, "lowest_empty_orbital": {"eV": 3.89, "percent_on_the_guest": 44}}, "-3": {"nearest_atoms_Å": {"O": [2.02, 2.02, 2.05, 2.05, 2.42, 2.45]}, "guest_off_its_site_Å": 0.07, "largest_move_of_a_host_atom_Å": 0.48, "the_cell's_moment_μB": 0, "highest_filled_orbital": {"eV": 3.36, "percent_on_the_guest": 65}, "lowest_empty_orbital": {"eV": 4.34, "percent_on_the_guest": 3}}}}, "HSE06": {"moments_and_shares": "Hirshfeld's and Voronoi's, in our DFT code", "nearest_atoms_of_the_replaced_atom_Å": {"O": [1.91, 1.91, 1.91, 2.06, 2.06, 2.07]}, "by_charge": {"+3": {"nearest_atoms_Å": {"O": [1.92, 1.93, 1.93, 1.94, 1.96, 1.96]}, "guest_off_its_site_Å": 0.13, "largest_move_of_a_host_atom_Å": 0.32, "the_cell's_moment_μB": 2, "moment_on_the_guest_μB": 0.27, "highest_filled_orbital": {"eV": 0.01, "percent_on_the_guest": 6}, "lowest_empty_orbital": {"eV": 1.95, "percent_on_the_guest": 11}}, "+2": {"nearest_atoms_Å": {"O": [1.92, 1.92, 1.92, 1.97, 1.97, 1.97]}, "guest_off_its_site_Å": 0.13, "largest_move_of_a_host_atom_Å": 0.18, "the_cell's_moment_μB": 3, "moment_on_the_guest_μB": 0.52, "highest_filled_orbital": {"eV": 0.04, "percent_on_the_guest": 12}, "lowest_empty_orbital": {"eV": 2.17, "percent_on_the_guest": 12}}, "+1": {"nearest_atoms_Å": {"O": [1.9, 1.9, 1.95, 1.97, 1.98, 2.01]}, "guest_off_its_site_Å": 0.1, "largest_move_of_a_host_atom_Å": 0.19, "the_cell's_moment_μB": 2, "moment_on_the_guest_μB": 0.49, "highest_filled_orbital": {"eV": 0.52, "percent_on_the_guest": 26}, "lowest_empty_orbital": {"eV": 2.15, "percent_on_the_guest": 21}}, "0": {"nearest_atoms_Å": {"O": [1.92, 1.93, 1.97, 1.97, 1.98, 2.0]}, "guest_off_its_site_Å": 0.09, "largest_move_of_a_host_atom_Å": 0.07, "the_cell's_moment_μB": 1, "moment_on_the_guest_μB": 0.42, "highest_filled_orbital": {"eV": 0.73, "percent_on_the_guest": 27}, "lowest_empty_orbital": {"eV": 2.12, "percent_on_the_guest": 38}}, "-1": {"nearest_atoms_Å": {"O": [1.99, 1.99, 1.99, 1.99, 2.0, 2.0]}, "guest_off_its_site_Å": 0.11, "largest_move_of_a_host_atom_Å": 0.08, "the_cell's_moment_μB": 0, "highest_filled_orbital": {"eV": 0.94, "percent_on_the_guest": 35}, "lowest_empty_orbital": {"eV": 5.12, "percent_on_the_guest": 30}}, "-2": {"nearest_atoms_Å": {"O": [2.01, 2.01, 2.02, 2.03, 2.19, 2.22]}, "guest_off_its_site_Å": 0.1, "largest_move_of_a_host_atom_Å": 0.24, "the_cell's_moment_μB": 1, "moment_on_the_guest_μB": 0.61, "highest_filled_orbital": {"eV": 2.86, "percent_on_the_guest": 45}, "lowest_empty_orbital": {"eV": 5.19, "percent_on_the_guest": 40}}, "-3": {"nearest_atoms_Å": {"O": [2.01, 2.01, 2.04, 2.05, 2.46, 2.48]}, "guest_off_its_site_Å": 0.08, "largest_move_of_a_host_atom_Å": 0.52, "the_cell's_moment_μB": 0, "highest_filled_orbital": {"eV": 3.35, "percent_on_the_guest": 60}, "lowest_empty_orbital": {"eV": 5.49, "percent_on_the_guest": 0}}}}, "DD-RSH-CAM": {"moments_and_shares": "Hirshfeld's and Voronoi's, in our DFT code", "nearest_atoms_of_the_replaced_atom_Å": {"O": [1.9, 1.9, 1.91, 2.06, 2.06, 2.06]}, "by_charge": {"+3": {"nearest_atoms_Å": {"O": [1.93, 1.94, 1.95, 1.95, 1.95, 1.96]}, "guest_off_its_site_Å": 0.15, "largest_move_of_a_host_atom_Å": 0.36, "the_cell's_moment_μB": 2, "moment_on_the_guest_μB": 0.15, "highest_filled_orbital": {"eV": 0.03, "percent_on_the_guest": 7}, "lowest_empty_orbital": {"eV": 4.03, "percent_on_the_guest": 6}}, "+2": {"nearest_atoms_Å": {"O": [1.95, 1.95, 1.95, 1.96, 1.96, 1.96]}, "guest_off_its_site_Å": 0.19, "largest_move_of_a_host_atom_Å": 0.19, "the_cell's_moment_μB": 3, "moment_on_the_guest_μB": 0.25, "highest_filled_orbital": {"eV": 0.09, "percent_on_the_guest": 19}, "lowest_empty_orbital": {"eV": 4.34, "percent_on_the_guest": 15}}, "+1": {"nearest_atoms_Å": {"O": [1.93, 1.94, 1.95, 1.96, 1.98, 2.0]}, "guest_off_its_site_Å": 0.15, "largest_move_of_a_host_atom_Å": 0.21, "the_cell's_moment_μB": 2, "moment_on_the_guest_μB": 0.2, "highest_filled_orbital": {"eV": 0.48, "percent_on_the_guest": 25}, "lowest_empty_orbital": {"eV": 4.35, "percent_on_the_guest": 9}}, "0": {"nearest_atoms_Å": {"O": [1.93, 1.96, 1.97, 1.98, 1.99, 2.0]}, "guest_off_its_site_Å": 0.13, "largest_move_of_a_host_atom_Å": 0.2, "the_cell's_moment_μB": 1, "moment_on_the_guest_μB": 0.12, "highest_filled_orbital": {"eV": 0.65, "percent_on_the_guest": 28}, "lowest_empty_orbital": {"eV": 4.32, "percent_on_the_guest": 11}}, "-1": {"nearest_atoms_Å": {"O": [1.98, 1.98, 1.98, 1.99, 1.99, 1.99]}, "guest_off_its_site_Å": 0.11, "largest_move_of_a_host_atom_Å": 0.08, "the_cell's_moment_μB": 0, "highest_filled_orbital": {"eV": 0.85, "percent_on_the_guest": 32}, "lowest_empty_orbital": {"eV": 6.35, "percent_on_the_guest": 27}}, "-2": {"nearest_atoms_Å": {"O": [2.0, 2.01, 2.02, 2.02, 2.21, 2.23]}, "guest_off_its_site_Å": 0.1, "largest_move_of_a_host_atom_Å": 0.26, "the_cell's_moment_μB": 1, "moment_on_the_guest_μB": 0.66, "highest_filled_orbital": {"eV": 2.66, "percent_on_the_guest": 43}, "lowest_empty_orbital": {"eV": 6.46, "percent_on_the_guest": 36}}, "-3": {"nearest_atoms_Å": {"O": [2.01, 2.01, 2.04, 2.05, 2.46, 2.48]}, "guest_off_its_site_Å": 0.08, "largest_move_of_a_host_atom_Å": 0.54, "the_cell's_moment_μB": 0, "highest_filled_orbital": {"eV": 3.39, "percent_on_the_guest": 60}, "lowest_empty_orbital": {"eV": 6.61, "percent_on_the_guest": 0}}}}}, "structure": {"host": {"relaxed_in": "r²SCAN", "relaxed_by": "our DFT code", "cell": {"a": 5.137, "c": 13.801}, "sites": [["Li", "6a", 0, 0, 0], ["Ta", "6a", 0, 0, 0.2171], ["O", "18b", 0.0471, 0.3436, 0.286]], "starting_structure": "a measured one from the Crystallography Open Database"}, "defect_in_r²SCAN": {"supercell_vectors_Å": [[5.137, -8.898, 0.0], [-5.137, -8.898, 0.0], [-5.137, -2.966, -9.201]], "the_16_nearest_atoms_from_the_guest_by_charge_Å": {"+3": [["O", -0.91, -1.26, 1.07], ["O", 1.56, -0.12, 1.08], ["O", -0.7, 1.45, 1.07], ["O", 0.67, -1.39, -1.17], ["O", 0.89, 1.29, -1.15], ["O", -1.55, 0.16, -1.17], ["Li", 0.0, 0.03, -3.07], ["Li", -2.65, -1.48, -0.6], ["Li", 2.63, -1.52, -0.63], ["Li", 0.03, 3.07, -0.6], ["Li", 0.04, -2.99, 1.75], ["Li", 2.59, 1.58, 1.74], ["Li", -2.65, 1.49, 1.74], ["O", 1.93, -2.85, 1.05], ["O", 1.52, 3.15, 1.06], ["O", -3.49, -0.22, 1.08]], "+2": [["O", -0.92, -1.29, 1.06], ["O", 1.58, -0.14, 1.06], ["O", -0.67, 1.46, 1.04], ["O", 0.66, -1.41, -1.19], ["O", -1.56, 0.15, -1.19], ["O", 0.9, 1.28, -1.19], ["Li", 0.0, 0.0, -3.0], ["Li", 2.6, -1.51, -0.63], ["Li", -2.62, -1.49, -0.62], ["Li", 0.01, 3.03, -0.61], ["Li", 0.04, -3.0, 1.7], ["Li", -2.61, 1.48, 1.7], ["Li", 2.59, 1.54, 1.71], ["O", 1.94, -2.88, 1.04], ["O", 1.54, 3.13, 1.05], ["O", -3.48, -0.22, 1.05]], "+1": [["O", 1.59, -0.16, 1.07], ["O", -0.95, -1.3, 1.07], ["O", -0.69, 1.48, 1.07], ["O", 0.9, 1.29, -1.2], ["O", 0.65, -1.43, -1.21], ["O", -1.56, 0.17, -1.21], ["Li", 0.0, 0.01, -2.95], ["Li", 2.58, -1.49, -0.62], ["Li", -2.6, -1.48, -0.61], ["Li", 0.0, 3.0, -0.6], ["Li", 0.02, -2.98, 1.68], ["Li", -2.59, 1.47, 1.7], ["Li", 2.56, 1.52, 1.7], ["O", 1.93, -2.9, 1.04], ["O", -3.49, -0.21, 1.05], ["O", 1.55, 3.14, 1.05]], "0": [["O", 1.62, -0.17, 1.1], ["O", -0.67, 1.5, 1.08], ["O", -0.99, -1.32, 1.1], ["O", 0.65, -1.44, -1.21], ["O", -1.57, 0.16, -1.22], ["O", 0.93, 1.29, -1.22], ["Li", 0.01, 0.02, -2.88], ["Li", -2.55, -1.48, -0.58], ["Li", 2.56, -1.47, -0.59], ["Li", 0.0, 2.96, -0.58], ["Li", 0.01, -2.95, 1.67], ["Li", 2.56, 1.5, 1.68], ["Li", -2.57, 1.47, 1.7], ["O", 1.93, -2.91, 1.06], ["O", 1.56, 3.13, 1.06], ["O", -3.51, -0.2, 1.07]], "-1": [["O", -1.02, -1.32, 1.11], ["O", 1.66, -0.2, 1.11], ["O", 0.65, -1.46, -1.21], ["O", -0.66, 1.55, 1.1], ["O", -1.6, 0.18, -1.21], ["O", 0.94, 1.3, -1.22], ["Li", -0.01, 0.02, -2.82], ["Li", -2.52, -1.48, -0.55], ["Li", 2.54, -1.44, -0.55], ["Li", -0.02, 2.93, -0.54], ["Li", 0.0, -2.94, 1.7], ["Li", 2.54, 1.49, 1.71], ["Li", -2.56, 1.48, 1.72], ["O", 1.92, -2.93, 1.08], ["O", 1.58, 3.13, 1.08], ["O", -3.51, -0.19, 1.09]], "-2": [["O", -1.03, -1.36, 1.1], ["O", 1.69, -0.2, 1.1], ["O", 0.96, 1.31, -1.23], ["O", -1.6, 0.16, -1.25], ["O", -0.77, 1.71, 1.12], ["O", 0.79, -1.54, -1.38], ["Li", 0.01, -0.03, -2.78], ["Li", -2.49, -1.47, -0.57], ["Li", -0.03, 2.9, -0.54], ["Li", 2.53, -1.43, -0.58], ["Li", 0.01, -2.93, 1.67], ["Li", 2.53, 1.49, 1.67], ["Li", -2.57, 1.5, 1.7], ["O", 1.91, -2.92, 1.05], ["O", 1.57, 3.14, 1.06], ["O", -3.5, -0.18, 1.07]], "-3": [["O", 1.69, -0.2, 1.08], ["O", -1.04, -1.35, 1.08], ["O", 0.97, 1.3, -1.24], ["O", -1.6, 0.19, -1.27], ["O", -0.93, 1.95, 1.09], ["O", 0.92, -1.6, -1.61], ["Li", 0.04, -0.08, -2.71], ["Li", -2.45, -1.45, -0.58], ["Li", -0.04, 2.85, -0.52], ["Li", 2.49, -1.38, -0.59], ["Li", 0.0, -2.9, 1.61], ["Li", 2.48, 1.51, 1.63], ["Li", -2.64, 1.52, 1.67], ["O", 1.88, -2.89, 1.01], ["O", -3.51, -0.16, 1.04], ["O", 1.55, 3.17, 1.02]]}}}, "notes": {"on all the methods": ["Charges from +3 to −3 were calculated, in a supercell of 80 atoms whose images lie 10.3 Å apart. There, at one mean-value k-point, away from Γ, VASP relaxed 76 defect structures with PBEsol, and then, with r²SCAN, the best at each charge that the defect held. A relaxation stops, often at its first step in the second functional, once it is predicted to gain under 4 meV more in the first or 8 meV in the second (16 after its first step), and that gain is counted. One that runs out of steps may have up to 50 meV left. The size correction (after Kumagai and Oba) uses a static permittivity of 34 to 39 by axis. Of the structures in PBEsol, 36 began from random distortions, at charges of +3, +2, +1, 0, −1, −2 and −3. Where PBEsol left other forms near the best there, the lowest few were relaxed in r²SCAN too. Last, two in PBEsol began from the best structure of a nearby charge. That stage found no clearly lower state that is counted.", "No charge more positive than +3 was calculated, though it may reach one, so a level may be missing, and the formation energy too high.", "Only the nearest neighbours are listed, so longer bonds may be left out.", "Every value leaves out spin–orbit coupling, which in r²SCAN narrows the host's gap by 0.12 eV (3%). It is strong in the 5d shell of Pt, so any level or spin that involves that shell is less sure.", "The host was relaxed with its symmetry kept. On a coarser k-mesh that both codes took, VASP's gap with the supercell's PAW files differs from our DFT code's in HSE06 by −0.098 eV (−1.8%), and in DD-RSH-CAM by −0.198 eV (−3.0%). The conduction-band bottom is set by our DFT code's gap, so depths below it from VASP's cells would change by as much against VASP's own.", "DD-RSH-CAM's share of exact exchange comes from the electronic permittivity in r²SCAN, and wasn't made self-consistent. Fitted to the screening in the random-phase approximation on r²SCAN's bands, its inverse range is 1.42 Å⁻¹.", "The search can still miss a lower structure. In 91 settled defects of a random sample, twelve further random starting structures at each charge that they held lowered the least energy at some Fermi level by over 0.1 eV in 11, in r²SCAN's first supercell. The median of those falls was 0.4 eV (17% of the gap), and the largest 1.9 eV. Counting unstable charges too, 27 of 424 states fell by over 0.1 eV. This record's values include no such further random structures.", "To scale any error here, 0.1 eV is 1.8% of this crystal's gap in HSE06. The tests and other runs of ours that the methods' notes cite mostly used earlier builds of the programs."], "on r²SCAN": ["Aligned by the mean electrostatic potential, HSE06's valence-band top lies 0.72 eV below r²SCAN's, and its conduction-band bottom 0.38 eV above r²SCAN's, whose gap is 4.33 eV with the supercell's settings. Unless it is said below, a deep level stays put while those edges move, so its depth changes by that edge's shift.", "With r²SCAN, VASP also relaxed the states that are stable or nearly so in a larger supercell, of 190 atoms whose images lie 13.7 Å apart, and corrected them likewise. That changed their energies by +0.03 eV at +3, +0.03 eV at +2, +0.03 eV at +1, 0.00 eV at 0, +0.01 eV at −1, +0.01 eV at −2 and −0.10 eV at −3. The results include those changes, while the structures and the relaxation that follows a capture are the first cell's. Any other charge takes the change of the nearest one that was repeated. Counting from the valence-band top, the first cell alone gave (+3/+2) at 0.65 eV; (+2/+1) at 1.28 eV; (+1/0) at 1.55 eV; (0/−1) at 1.80 eV; (−1/−2) at 4.19 eV; (−2/−3) at 4.63 eV. A still larger cell might move (−2/−3) by up to as much again, either way.", "At a charge of −1, it has 6 O at 2.01 Å, where Ta had 6 O at 1.91 to 2.07 Å. At a charge of −2, with one unpaired electron and 61% of the atoms' spin on one Pt, it has 6 O at 2.03 to 2.21 Å, where Ta had 6 O at 1.91 to 2.07 Å. At a charge of 0, with one unpaired electron and 39% of the atoms' spin on one Pt, it has 6 O at 1.96 to 2.01 Å, where Ta had 6 O at 1.91 to 2.07 Å. At a charge of +1, with two unpaired electrons and 48% of the atoms' spin on one Pt and one O, it has 6 O at 1.92 to 1.98 Å, where Ta had 6 O at 1.91 to 2.07 Å. At a charge of −3, it has 6 O at 2.02 to 2.45 Å, where Ta had 6 O at 1.91 to 2.07 Å.", "At a charge of 0 the defect can capture an electron from the conduction-band bottom, which frees 3.63 eV. The atoms then move, by 1.2 amu^½ Å in mass-weighted distance, and give 0.72 eV to phonons, so the emission peaks at 2.91 eV. Of that relaxation, 0.40 eV is the correction for the cell's size, mostly for the ions' polarisation beyond it. The motion and its forces are only those within the cell. By the forces that set off that motion, the phonons' mean energy is 82 meV, and so the Huang–Rhys factor is 8.8. That makes the band 0.57 eV wide at half its height in the cold, and 0.60 eV at 300 K. The two states' parabolas cross 2.9 eV up, which is the classical barrier to capture without light. Any error in HSE06's gap passes into these energies. Stiff modes rule the phonons' mean energy, so the Huang–Rhys factor is a lower bound. This isn't the light of a transition within Pt's own d or f shells, which wasn't calculated. In our tests of an earlier version of this method in GaN, emission peaks were 0.15 to 0.9 eV too low, or 4 to 26% of its gap.", "Where Pt has a partly filled d or f shell, its levels are less sure, since r²SCAN misplaces such a shell.", "O₂ is taken as no richer than at 1000 K and 1 bar, and all else is at 0 K. With the Fermi level less than 0.50 eV above the valence-band top, or less than 1.68 eV below the conduction-band bottom, its energy is below zero, so it would form until it had pushed the Fermi level back.", "The level (+3/+2) lies inside r²SCAN's own valence band, and would leave the gap if it moved with that edge to HSE06's. By this method, the last hole at a charge of +3 is bound hardly more deeply, if at all, than one that traps itself in the perfect crystal, which gains 0.79 eV with its self-interaction avoided. So it may belong or pass to the host, and that charge may not be stable. The charge +1 is stable by only 0.12 eV, which is within this method's error, so it may not be stable at all. Its structure at a charge of +3 and +2 isn't described here, and may differ by bonds that are broken or made. In such a compound of Ta, HSE06's gap may be too wide as well as too narrow, and the levels' depths err with it. The edges' error also passes into the formation energies of charged states, and of those with a shallow or localised carrier.", "The chemical potentials rest on energies at 0 K in r²SCAN, by our DFT code, of the elements, the host and any competing phases, each relaxed within its symmetry and searched for lower magnetic states in small cells. Those phases were picked from lists of known and predicted crystals by earlier calculations and learned potentials' estimates, so one may have been missed. Unmeasured cells that seem to be only the host with a little of the guest weren't counted.", "The potentials depend on a compound of which our lists have no measured structure. If it isn't really so stable, the defect would usually cost less."], "on HSE06": ["Our DFT code then relaxed the perfect cell and seven of the defect's structures in HSE06, on the same lattice. The perfect cell's atoms moved by up to 0.02 Å, which gained 0.08 eV, and the defect's structures were given the same moves beforehand. The valence-band top and the gap of 5.43 eV are HSE06's by our DFT code for the crystal's own cell, whose atoms were relaxed likewise, but on a k-mesh and with its symmetry kept. That narrowed the gap by 0.01 eV.", "At each structure's end our DFT code searched for a lower electronic state, with the net spin free. The atoms were held in that search, so it can miss a state that is lower only once they have moved. For the states that count it found none more than 0.03 eV lower.", "With r²SCAN, VASP also relaxed the states that are stable or nearly so in a larger supercell, of 190 atoms whose images lie 13.7 Å apart, and corrected them likewise. That changed their energies by +0.03 eV at +3, +0.03 eV at +2, +0.03 eV at +1, 0.00 eV at 0, +0.01 eV at −1, +0.01 eV at −2 and −0.10 eV at −3. HSE06 wasn't run in that cell, and its energies at those charges are given the same changes. A still larger cell might move a level by up to as much again, either way. Any other charge takes the change of the nearest one that was repeated.", "As the Fermi level rises through the gap, the defect's charge goes from +3 to +2, then +1, then 0, then −1, then −2, then −3. (+3/+2) lies 0.57 eV above the valence-band top and 4.86 eV below the conduction-band bottom. (+2/+1) lies 1.16 eV above the valence-band top and 4.27 eV below the conduction-band bottom. (+1/0) lies 1.34 eV above the valence-band top and 4.09 eV below the conduction-band bottom. (0/−1) lies 1.52 eV above the valence-band top and 3.91 eV below the conduction-band bottom. (−1/−2) lies 4.22 eV above the valence-band top and 1.21 eV below the conduction-band bottom. (−2/−3) lies 4.42 eV above the valence-band top and 1.01 eV below the conduction-band bottom.", "Counting from the valence-band top, the study from r²SCAN's energies, in HSE06's gap of 5.44 eV on r²SCAN's structure, has (+3/+2) at 0.65 eV; (+2/+1) at 1.29 eV; (+1/0) at 1.52 eV; (0/−1) at 1.81 eV; (−1/−2) at 4.20 eV; (−2/−3) at 4.52 eV.", "At a charge of −1, it has 6 O at 1.99 Å, where Ta had 6 O at 1.90 to 2.07 Å. At a charge of 0, with one unpaired electron and 63% of the atoms' spin on one Pt and one O, it has 6 O at 1.92 to 2.00 Å, where Ta had 6 O at 1.90 to 2.07 Å. At a charge of −2, with one unpaired electron and 62% of the atoms' spin on one Pt, it has 6 O at 2.01 to 2.22 Å, where Ta had 6 O at 1.90 to 2.07 Å. At a charge of +1, with two unpaired electrons and 84% of the atoms' spin on two O and one Pt, it has 6 O at 1.90 to 2.01 Å, where Ta had 6 O at 1.90 to 2.07 Å. At a charge of −3, it has 4 O at 2.01 to 2.05 Å, where Ta had 6 O at 1.90 to 2.07 Å (of which 2 O are now 2.47 Å away).", "The defect's own relaxation in HSE06 gained 0.42 eV at +3, 0.23 eV at +2, 0.17 eV at +1, 0.05 eV at 0, 0.02 eV at −1, 0.02 eV at −2 and 0.03 eV at −3.", "At a charge of 0 the defect can capture an electron from the conduction-band bottom, which frees 3.91 eV. The atoms then move, by 1.4 amu^½ Å in mass-weighted distance, and give 0.88 eV to phonons, so the emission peaks at 3.03 eV. Of that relaxation, 0.41 eV is the correction for the cell's size, mostly for the ions' polarisation beyond it. The motion and its forces are only those within the cell. By the forces that set off that motion, the phonons' mean energy is 88 meV, and so the Huang–Rhys factor is 10. That makes the band 0.66 eV wide at half its height in the cold, and 0.68 eV at 300 K. The two states' parabolas cross 2.6 eV up, which is the classical barrier to capture without light. Any error in HSE06's gap passes into these energies. Stiff modes rule the phonons' mean energy, so the Huang–Rhys factor is a lower bound. This isn't the light of a transition within Pt's own d or f shells, which wasn't calculated. This hybrid's light, as it's calculated here, wasn't checked against measurement.", "Where Pt has a partly filled d or f shell, its levels are less sure, since its starting structures and spins come from semilocal functionals, and a hybrid too can misplace such a shell.", "The charges +1, 0 and −2 are stable by 0.10 eV at most, which is within this method's error, so they may not all be stable. In the study in r²SCAN, the last hole at a charge of +3 is bound hardly more deeply, if at all, than one that traps itself in the perfect crystal, which gains 0.79 eV with its self-interaction avoided. So it may belong or pass to the host, and that charge may not be stable. In such a compound of Ta, HSE06's gap may be too wide as well as too narrow, and the levels' depths err with it.", "The search can miss holes that are trapped on separate anions, and the hybrid was given a further start for them only where its notes say so, on one choice of atoms. So a state with several holes may lie lower than any here, by some tenths of an eV or more, which would move or add levels on the valence band's side."], "on DD-RSH-CAM": ["Our DFT code then relaxed the perfect cell and seven of the defect's structures in DD-RSH-CAM, on the same lattice. The perfect cell's atoms moved by up to 0.04 Å, which gained 0.30 eV, and the defect's structures were given the same moves beforehand. The valence-band top and the gap of 6.54 eV are DD-RSH-CAM's by our DFT code for the crystal's own cell, whose atoms were relaxed likewise, but on a k-mesh and with its symmetry kept. That narrowed the gap by 0.01 eV. DD-RSH-CAM's share of exact exchange falls from 100% at short range to 22% at long range, which is the inverse of the crystal's electronic permittivity, and is half way between at 0.3 Å. Where a band edge is made of d levels whose shell isn't full, DD-RSH-CAM's gap can be far too wide: by 1 to 3 eV in the monoxides from MnO to NiO (Liu et al., 2020, J. Phys.: Condens. Matter 32, 015502). In our tests it is 0.7 eV too wide in TiO₂, whose shell is empty, and in LiCoO₂, whose cobalt has no moment, it is 6.5 eV where HSE06 gives 4.2.", "At each structure's end our DFT code searched for a lower electronic state, with the net spin free. The atoms were held in that search, so it can miss a state that is lower only once they have moved. For the states that count it found none more than 0.03 eV lower.", "With r²SCAN, VASP also relaxed the states that are stable or nearly so in a larger supercell, of 190 atoms whose images lie 13.7 Å apart, and corrected them likewise. That changed their energies by +0.03 eV at +3, +0.03 eV at +2, +0.03 eV at +1, 0.00 eV at 0, +0.01 eV at −1, +0.01 eV at −2 and −0.10 eV at −3. DD-RSH-CAM wasn't run in that cell, and its energies at those charges are given the same changes. A still larger cell might move a level by up to as much again, either way. Any other charge takes the change of the nearest one that was repeated.", "As the Fermi level rises through the gap, the defect's charge goes from +3 to +2, then +1, then 0, then −1, then −2, then −3. (+3/+2) lies 1.60 eV above the valence-band top and 4.94 eV below the conduction-band bottom. (+2/+1) lies 2.19 eV above the valence-band top and 4.35 eV below the conduction-band bottom. (+1/0) lies 2.25 eV above the valence-band top and 4.29 eV below the conduction-band bottom. (0/−1) lies 2.37 eV above the valence-band top and 4.17 eV below the conduction-band bottom. (−1/−2) lies 4.78 eV above the valence-band top and 1.76 eV below the conduction-band bottom. (−2/−3) lies 5.09 eV above the valence-band top and 1.45 eV below the conduction-band bottom.", "Counting from the valence-band top, the study from r²SCAN's energies, in HSE06's gap of 5.4 eV, has (+3/+2) at 0.65 eV; (+2/+1) at 1.29 eV; (+1/0) at 1.52 eV; (0/−1) at 1.81 eV; (−1/−2) at 4.20 eV; (−2/−3) at 4.52 eV. That puts (+3/+2) 4.79 eV, (+2/+1) 4.15 eV, (+1/0) 3.91 eV, (0/−1) 3.63 eV, (−1/−2) 1.24 eV and (−2/−3) 0.92 eV below HSE06's conduction-band bottom.", "At a charge of −1, it has 6 O at 1.99 Å, where Ta had 6 O at 1.90 to 2.07 Å. At a charge of 0, with one unpaired electron and 80% of the atoms' spin on one O, it has 6 O at 1.93 to 2.00 Å, where Ta had 6 O at 1.90 to 2.07 Å. At a charge of −2, with one unpaired electron and 66% of the atoms' spin on one Pt, it has 6 O at 2.00 to 2.23 Å, where Ta had 6 O at 1.90 to 2.07 Å. At a charge of +1, with two unpaired electrons and 82% of the atoms' spin on two O, it has 6 O at 1.93 to 2.00 Å, where Ta had 6 O at 1.90 to 2.07 Å. At a charge of −3, it has 4 O at 2.01 to 2.05 Å, where Ta had 6 O at 1.90 to 2.07 Å (of which 2 O are now 2.47 Å away).", "The defect's own relaxation in DD-RSH-CAM gained 1.03 eV at +3, 0.62 eV at +2, 0.76 eV at +1, 0.47 eV at 0, 0.03 eV at −1, 0.04 eV at −2 and 0.09 eV at −3.", "At a charge of 0 the defect can capture an electron from the conduction-band bottom, which frees 4.17 eV. The atoms then move, by 3.3 amu^½ Å in mass-weighted distance, and give 1.43 eV to phonons, so the emission peaks at 2.75 eV. Of that relaxation, 0.43 eV is the correction for the cell's size, mostly for the ions' polarisation beyond it. The motion and its forces are only those within the cell. By the forces that set off that motion, the phonons' mean energy is 58 meV, and so the Huang–Rhys factor is 25. That makes the band 0.68 eV wide at half its height in the cold, and 0.75 eV at 300 K. The two states' parabolas cross 1.3 eV up, which is the classical barrier to capture without light. Any error in DD-RSH-CAM's gap passes into these energies. Stiff modes rule the phonons' mean energy, so the Huang–Rhys factor is a lower bound. This isn't the light of a transition within Pt's own d or f shells, which wasn't calculated. This hybrid's light, as it's calculated here, wasn't checked against measurement.", "Where Pt has a partly filled d or f shell, its levels are less sure, since its starting structures and spins come from semilocal functionals, and a hybrid too can misplace such a shell.", "The charges +1 and 0 are stable by 0.06 eV at most, which is within this method's error, so they may not all be stable. In the study in r²SCAN, the last hole at a charge of +3 is bound hardly more deeply, if at all, than one that traps itself in the perfect crystal, which gains 0.79 eV with its self-interaction avoided. So it may belong or pass to the host, and that charge may not be stable.", "The search can miss holes that are trapped on separate anions, and the hybrid was given a further start for them only where its notes say so, on one choice of atoms. So a state with several holes may lie lower than any here, by some tenths of an eV or more, which would move or add levels on the valence band's side."]}, "run_times": ["HSE06 single point, with a search for lower states, in our DFT code, 2 runs (80 atoms): 265 to 482 s each on 8 vCPUs (AMD EPYC, Intel Xeon).", "HSE06 relaxation, with a search for lower states, in our DFT code, 8 runs (80 atoms): 239 to 6,027 s each on 8 vCPUs (AMD EPYC, Intel Xeon).", "HSE06 band edges of the host in our DFT code (10 atoms): 16 s on 16 vCPUs (AMD EPYC).", "HSE06 relaxation of the host's own cell in our DFT code (10 atoms): 72 s on 8 vCPUs (Intel Xeon).", "HSE06 band edges of the host in our DFT code (10 atoms): 183 s on 8 vCPUs (Intel Xeon).", "DD-RSH-CAM single point, with a search for lower states, in our DFT code, 2 runs (80 atoms): 613 to 863 s each on 8 vCPUs (AMD EPYC, Intel Xeon).", "DD-RSH-CAM relaxation, with a search for lower states, in our DFT code, 8 runs (80 atoms): 610 to 5,710 s each on 8 vCPUs (AMD EPYC, Intel Xeon).", "DD-RSH-CAM band edges of the host in our DFT code (10 atoms): 32 s on 16 vCPUs (AMD EPYC).", "DD-RSH-CAM relaxation of the host's own cell in our DFT code (10 atoms): 115 s on 8 vCPUs (AMD EPYC).", "DD-RSH-CAM band edges of the host in our DFT code (10 atoms): 120 s on 8 vCPUs (AMD EPYC).", "HSE06 single point of a reference in our DFT code, 2 runs (1 atoms): 17 to 27 s each on 8 vCPUs (AMD EPYC).", "r²SCAN single point, with a search for lower states, in our DFT code, 8 runs (80 atoms): 63 to 445 s each on 8 vCPUs (AMD EPYC, Intel Xeon).", "r²SCAN single point of a reference in our DFT code, 2 runs (1 atoms): 3 to 4 s each on 8 vCPUs (AMD EPYC).", "G₀W₀ of the host in our DFT code (10 atoms): 8 s on 16 vCPUs (AMD EPYC).", "G₀W₀ of a doped supercell in our DFT code, 2 runs (80 atoms): 81 to 88 s each on 16 vCPUs (AMD EPYC)."]}